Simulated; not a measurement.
{"formula": "Si2Te3", "space_group": "P-31m", "property": "lattice thermal conductivity", "of": {"temperature_K": 600}, "method": {"name": "the phonons' Boltzmann equation with three-phonon, four-phonon and isotope scattering but none by electrons, and wave-like tunnelling between branches, on forces from r²SCAN+rVV10", "program": "The DFT code, phono3py 4.13 and FourPhonon 1.3, with our own scripts for the force constants", "known_error": "In our test on six metals, against the lattice's part in published calculations that have the electrons' scattering, three came within 15% and three were about 2 to 4 times too high, and four carbides and nitrides that we checked for their high values were 4 to 9 times too high."}, "notes": ["The conductivity is a mean over directions, for the perfect lattice as it is at 0 K, whether or not that survives to this temperature.", "The force constants were fitted to the forces in 96 randomly displaced supercells, without the long-range forces of Born charges, which need a gap.", "Across weak bonds the value is the least sure: in three layered crystals, other random supercells moved it by 11 to 24%, and the ratio of the best direction to the worst by up to 37%.", "The strongest bonds set the cubic forces' share, which says little of a loosely held atom.", "The carriers' medians are weighted by the heat that each mode carries, and that of the free path needn't be the product of the other two. These medians follow whichever modes still carry the heat, so more scattering can raise them.", "The carriers' speed along a direction is only its part that way, and the figures that name no direction are of the mean.", "Branches are counted from the lowest at each wavevector.", "The phonons' mesh has 1,089 wavevectors, and a listed mode's share of the heat is that of all its equivalent wavevectors together. The modes nearest Γ also stand for the longer waves that the mesh misses, so their shares, and those of the lowest frequencies, depend on the mesh.", "Tunnelling between branches is in the conductivity, and is left out of the shares of the heat and of the medians.", "The grains' walls are taken to scatter every phonon. The values by axis within one grain have the bulk crystal's tunnelling.", "The heat capacity and the diffusivity too are the vibrations' alone.", "The supercells' electrons are smeared by 0.2 eV, which weakens any anomaly that comes from the Fermi surface.", "Wavevectors q are in the reciprocal axes of the conventional cell.", "The values leave out spin–orbit coupling."], "caution": "Some of these results are doubtful; see the notes after them.", "values": {"conductivity_W_per_m_K": 1.7, "conductivity_by_axis_W_per_m_K": {"a": 2.3, "b": 2.3, "c": 0.53}, "isotopically_pure_conductivity_W_per_m_K": 1.7, "conductivity_in_100_nm_grains_W_per_m_K": 1.4, "conductivity_by_axis_within_one_100_nm_grain_W_per_m_K": {"a": 1.8, "b": 1.8, "c": 0.39}, "frequency_below_which_heat_is_carried_in_100_nm_grains_cm-1": {"50%": 39, "90%": 68}, "percent_of_heat_by_the_lowest_three_branches_in_100_nm_grains": 84, "lattice_thermal_diffusivity_mm2_per_s": 1.2, "isochoric_heat_capacity_MJ_per_m3_K": 1.44, "heat_carriers": {"median_free_path_nm": 22, "median_speed_km_per_s": 2.0, "median_lifetime_ps": 9.1, "percent_of_heat_capacity_that_carries_half_the_heat": 1.4}, "heat_carriers_along_the_best_direction": {"median_speed_km_per_s": 1.7, "median_lifetime_ps": 8.7, "percent_of_heat_capacity_that_carries_half_the_heat": 0.92}, "heat_carriers_along_the_worst_direction": {"median_speed_km_per_s": 1.1, "median_lifetime_ps": 17, "percent_of_heat_capacity_that_carries_half_the_heat": 0.29}, "frequency_below_which_heat_is_carried_cm-1": {"50%": 36, "90%": 65}, "percent_of_heat_by_frequency_cm-1": {"0 to 20": 15, "20 to 30": 26, "30 to 40": 18, "40 to 50": 15, "50 to 60": 14, "60 to 70": 6, "70 to 80": 2, "over 80": 5}, "percent_of_heat_by_branch": {"1": 27, "2": 26, "3": 34, "4": 4, "5": 1, "6": 2, "7 to 30": 6}, "modes_that_carry_the_most_heat": [{"branch": 3, "at": "q = (1/11, 0, 1/9)", "equivalent_wavevectors": 12, "frequency_cm-1": 23, "speed_km_per_s": 3.7, "lifetime_ps": 22, "percent_of_heat": 5.1}, {"branch": 3, "at": "q = (1/11, 0, 0)", "equivalent_wavevectors": 6, "frequency_cm-1": 21, "speed_km_per_s": 4.0, "lifetime_ps": 26, "percent_of_heat": 3.8}, {"branch": 2, "at": "q = (1/11, 0, 1/9)", "equivalent_wavevectors": 12, "frequency_cm-1": 13, "speed_km_per_s": 1.9, "lifetime_ps": 34, "percent_of_heat": 2.2}, {"branch": 1, "at": "q = (1/11, 0, 1/9)", "equivalent_wavevectors": 12, "frequency_cm-1": 13, "speed_km_per_s": 1.8, "lifetime_ps": 35, "percent_of_heat": 2.1}, {"branch": 2, "at": "q = (1/11, 0, 0)", "equivalent_wavevectors": 6, "frequency_cm-1": 12, "speed_km_per_s": 2.4, "lifetime_ps": 35, "percent_of_heat": 1.9}, {"branch": 3, "at": "q = (2/11, 0, 1/9)", "equivalent_wavevectors": 12, "frequency_cm-1": 41, "speed_km_per_s": 3.5, "lifetime_ps": 9.3, "percent_of_heat": 1.4}, {"branch": 1, "at": "q = (1/11, 0, 2/9)", "equivalent_wavevectors": 12, "frequency_cm-1": 16, "speed_km_per_s": 2.1, "lifetime_ps": 21, "percent_of_heat": 1.3}, {"branch": 3, "at": "q = (0, 0, 1/9)", "equivalent_wavevectors": 2, "frequency_cm-1": 13, "speed_km_per_s": 2.5, "lifetime_ps": 60, "percent_of_heat": 1.3}], "heat_capacity_weighted_anharmonic_linewidth_percent_of_frequency": 6.9, "cubic_forces_at_classical_thermal_displacements_percent_of_harmonic": 27, "four_phonon_percent_of_heat_carrying_phonons_scattering": 9, "tunnelling_percent_of_conductivity": 12}, "structure": {"cell": {"a": 6.781, "c": 7.106}, "sites": [["Si", "2c", "1/3", "2/3", 0], ["Si", "2e", 0, 0, 0.1609], ["Te", "6k", 0.3569, 0, 0.744]], "relaxed_in": "r²SCAN+rVV10", "starting_structure": "a calculated one from the Alexandria database"}, "ground_state": {"method": "r²SCAN+rVV10", "program": "dft", "energy_above_hull_meV_per_atom": 97, "magnetic_order": "none"}, "notes_on_the_results": {"notes": ["Its phonons live so long that scattering by electrons, which is left out, may well dominate. So the conductivity may be several times too high, and fall too fast with temperature.", "In r²SCAN+rVV10 the crystal has no gap, or one of under 0.1 eV. Heat that electrons carry, which is most of a good metal's, is left out, and so is their scattering of phonons. In our test, InAs, InSb and black phosphorus, whose calculated gaps are under 0.1 eV, came within 13% of their measured conductivities. Cu, TiC and θ-TaN came within 15% of the lattice's part in published calculations that have that scattering, but W was 4 times as high. Al was about 2 to 3.5 times as high as published even without it. TiN, HfN, TaC and NbC, which were checked for their high values, were 4 to 9 times as high as published lattice parts.", "The conductivity would be 10% higher without four-phonon scattering, and 3% lower in the relaxation-time approximation.", "Our own correction for the longest sound waves, which phono3py's mesh samples poorly, gives 7% of the conductivity.", "Tunnelling isn't calculated again for the mean values without four-phonon scattering, with one isotope of each element and in grains, but is held at 0.20 W/(m K).", "By the fitted force constants, the lowest optical mode at Γ is 70 cm⁻¹, moving the atoms mostly perpendicular to c, with 90% of its kinetic energy on Te; and the lowest mode of the waves that double the cell, at A, is 18 cm⁻¹, moving the atoms mostly perpendicular to c, with 87% of its kinetic energy on Te and 13% on Si. Under 40 cm⁻¹ the fit can be off by tens of cm⁻¹, and can hide a weak instability.", "At 600 K its phonons are strongly damped. Heat then also shifts their frequencies, which is left out, and can change the value by a third or more.", "A separate calculation of its harmonic spectrum, by frozen waves, found no imaginary mode at its own wavevectors.", "The remaining notes are on the crystal's structure and ground state.", "The crystal lies 97 meV per atom above another structure of this formula, one from our own calculations in space group P1."]}, "run_times": {"this_property": ["Drawing of randomly displaced supercells: 1 s on 4 vCPUs (Intel Xeon).", "r²SCAN+rVV10 single point, 100 runs: from 16 s (40 atoms, 16 k-points) to 76 s (50 atoms, 36 k-points) on 16 vCPUs (AMD EPYC), summing to 57 min.", "phono3py and FourPhonon, phonon Boltzmann transport with three-phonon scattering and randomly sampled four-phonon processes, after a fit of force constants to given forces (10 atoms, 1,089 three-phonon q-points): 5.8 min on 16 vCPUs (AMD EPYC).", "Together these used 17 vCPU-hours."]}}